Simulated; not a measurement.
{"formula": "La3Sb2P", "space_group": "Fddd", "property": "plasma frequency and Fermi velocity", "method": {"name": "r²SCAN+rVV10", "program": "The DFT code and BoltzTraP2 26.3.1", "known_error": "In our tests on 28 metals, its plasma frequencies missed the measured ones by 13% in the median and were mostly too high, most of all in the magnets Fe and FeSn, at 1.7 and 2.6 times the measured."}, "notes": ["BoltzTraP2 interpolated the bands from 14369 irreducible k-points. The sums over the Fermi surface are at 300 K, without spin–orbit coupling. The plasma frequency is Drude's, unscreened. All electrons are taken to have one mean free path λ, which isn't calculated. Correlations that make electrons heavier are left out."], "caution": "Some of these results are doubtful; see the notes after them.", "values": {"plasma_frequency_eV": 1.01, "rms_fermi_velocity_1e5_m_per_s": 3.89, "resistivity_times_mean_free_path_1e-16_ohm_m2": 199, "lowest_plasma_frequency_eV": 0.98, "highest_plasma_frequency_eV": 1.05, "resistivity_times_mean_free_path_along_best_axis_1e-16_ohm_m2": 188, "resistivity_times_mean_free_path_along_worst_axis_1e-16_ohm_m2": 208}, "structure": {"origin_choice": 2, "cell": {"a": 9.021, "b": 12.749, "c": 26.958}, "sites": [["La", "16e", 0.3581, 0.125, 0.125], ["La", "32h", 0.1177, 0.3679, 0.2116], ["Sb", "16g", 0.125, 0.125, 0.3765], ["Sb", "16g", 0.125, 0.125, 0.5437], ["P", "16g", 0.125, 0.125, 0.0415]], "relaxed_in": "r²SCAN+rVV10", "starting_structure": "a calculated one from the Alexandria database"}, "ground_state": {"method": "r²SCAN+rVV10", "program": "dft", "energy_above_hull_meV_per_atom": 32, "magnetic_order": "none"}, "notes_on_the_results": {"notes": ["The plasma frequency is 1.05 eV along b, 0.99 along a and 0.98 along c, with a root mean square of 1.01. On their own k-mesh, these sums have 0.083 states per eV and atom at the Fermi level.", "The resistivity times λ is 188 × 10⁻¹⁶ Ω m² along b, 202 along a and 208 along c, with a harmonic mean of 199.", "In this method it has few carriers, whose number rests on a slight overlap of the bands, so these figures are only rough."]}, "run_times": {"this_property": ["r²SCAN+rVV10 single point with band energies, 37 runs (24 atoms, 75 k-points): from 17 s (bands at 26 k-points) to 8.7 min (bands at 991 k-points) on 16 vCPUs, summing to 2.9 h.", "BoltzTraP2, band interpolation and Boltzmann transport, 6 runs (24 atoms, 12 bands): from 2 s (26 irreducible k-points) to 40 s (2,615 irreducible k-points) on 4 vCPUs, summing to 58 s.", "BoltzTraP2, band interpolation and Boltzmann transport, 2 runs (24 atoms, 12 bands): 2.8 min (6,934 irreducible k-points) and 13 min (14,369 irreducible k-points) on 32 vCPUs.", "Together these used 55 vCPU-hours."]}}